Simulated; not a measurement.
{"formula": "Fe2RuRh9", "space_group": "P4/mmm", "property": "Bader charges", "method": {"name": "r²SCAN, with Bader's analysis of the density", "program": "our DFT code", "known_error": "In our tests on over 100 crystals, our DFT code's and VASP's mean charges of an element differed by 0.01 e in the median, and by about 0.3 e at most, in perchlorates, where our DFT code's match a calculation with all the electrons."}, "notes": ["Sites are numbered by element in the order of the structure's list, and are given only where an element's atoms differ by 0.05 e or more.", "A Bader charge is not an oxidation state: in a salt it's usually smaller, and in an alloy it also counts how the atoms share the space.", "Our own script averages the atoms' charges, and gives any maximum of the density on a bond between two like atoms of a non-metal or metalloid to those atoms.", "Electrons between the atoms, as in an electride, count as an atom's unless the density has a maximum there.", "The remaining notes are on the crystal's structure and ground state.", "r²SCAN puts the magnetic metals Cr, Fe and Co too low in energy beside many of their compounds, so one that has been made can seem unstable, most of all where that element is among its competing phases.", "r²SCAN can give a metal moments that are too large, or that the real one lacks, and can choose the wrong order."], "structure": {"cell": {"a": 3.784, "c": 11.347}, "sites": [["Fe", "2g", 0, 0, 0.3378], ["Ru", "1a", 0, 0, 0], ["Rh", "1c", 0.5, 0.5, 0], ["Rh", "2e", 0, 0.5, 0.5], ["Rh", "2h", 0.5, 0.5, 0.3332], ["Rh", "4i", 0, 0.5, 0.1659]], "relaxed_in": "r²SCAN", "starting_structure": "a calculated one from the Alexandria database"}, "values": {"mean_charges_e": {"Fe": 0.77, "Ru": 0.25, "Rh": -0.2}, "charges_of_unlike_sites_e": {"Rh1": -0.07, "Rh2": -0.28, "Rh3": -0.26, "Rh4": -0.17}, "mean_basin_volumes_Å3": {"Fe": 10.0, "Ru": 13.3, "Rh": 14.4}}, "ground_state": {"method": "r²SCAN", "program": "our DFT code", "energy_above_hull_meV_per_atom": 21, "magnetic_order": "antiferromagnetic"}, "run_times": {"this_property": ["Our DFT code, r²SCAN single point with Bader charges (12 atoms, 648 k-points, spin-polarised): 56 s on 16 vCPUs (AMD EPYC)."]}}